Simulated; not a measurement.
{"property": "adsorption energy", "adsorbate": "N2O", "adsorbate_name": "nitrous oxide", "adsorbate_formula": "N2O", "surface": "bare C54-TiSi₂(001)", "series": ["Adsorption of oxidants on bare C54-TiSi₂(001), changing the oxidant", "Adsorption of N2O on bare silicides and aluminides, changing the compound"], "definition": "The energy of the slab with one adsorbate, less those of the relaxed clean slab and the free adsorbate, so that a negative one means binding. It has no zero-point, thermal or spin–orbit term.", "method": "Plane-wave PAW DFT, with a dipole correction and Gaussian smearing of 0.2 eV, extrapolated to none. r²SCAN+rVV10 relaxed the slabs at a cutoff of 570 eV with a shifted 2×2 mesh, and their energies are single points with a Γ-centred 3×3 mesh. rev-vdW-DF2, vdW-DF2 and optB88-vdW each relaxed the lowest structure and its references again, with no search of its own (so a looser form may be lower in it) and with the slab scaled to its own lattice, at 510 eV (570 for vdW-DF2 and optB88-vdW). The free adsorbate is in a box, at Γ with 0.01 eV of smearing. The DFT code's cutoffs are the middle of a smooth edge, and its single points have its search for lower electronic states. The slab's runs have no spin.", "slab": "The slab was cut from the bulk crystal, with 4 atomic layers. The lowest 2 are held at the bulk's places. Its cell has 32 Ti and 64 Si, and one adsorbate on one side, which is 0.64 per nm².", "search": "The learned potential PET-MAD with D3 and another learned potential proposed poses from 208 starts and 24 further moves. DFT took a few steps in 13 trials, and went on to relax 5. The search was for the whole molecule, and didn't look for its reactions, whose products may lie much lower. Starts were put in contact, so a barrier may lie between the gas and a structure here.", "known_errors": "This sort of face wasn't checked against measurements. On others r²SCAN+rVV10 mostly bound small adsorbates too strongly, with mean errors of 23% for atoms, radicals and CO on bare metals, 31% for other molecules there and 41% on bare conducting compounds. Against the RPA on its own structures, on Cu, Ru, Mo and TiN, r²SCAN+rVV10 bound molecules more strongly by 0.42 eV on average (44%, in 38 cases), and atoms and radicals by 0.45 eV (12%, in 17). rev-vdW-DF2 did so by 21% and 13%. In 70 random cases, two searches that were at least as thorough as this one differed by over 0.05 eV in five (by up to 1.2 eV, or about 50%), and in a sixth only one of them found a minimum with the molecule whole. So a lower structure is missed in a few per cent or more. In 25 cases, 1.3 to 2 times the area moved the energy by 0.02 eV on average (1%), and 0.19 at most. On ten metallic faces two more held layers moved CO's and O's energies by 0.06 eV on average (2%), and by 0.13 at most.", "notes": ["This four-layer slab takes a slight (2×1) distortion, which is calculated and not a measured one.", "The energies here count from a higher, metastable form."], "adsorption_energy_eV": {"r²SCAN+rVV10": -2.89, "rev-vdW-DF2": -2.75, "vdW-DF2": null, "optB88-vdW": -2.92}, "why_null": {"vdW-DF2": "The slab doesn't keep its form in that functional, where atoms of the clean one moved by up to 1.1 Å."}, "agreement": "The 3 functionals agree on the sign. They span 0.17 eV, or 6% of r²SCAN+rVV10's value.", "lower_product_from_another_start": {"about": "So in r²SCAN+rVV10 the whole adsorbate is at best metastable. The barrier to this wasn't calculated and may be high, and other products may lie lower.", "binding": "It is split into N2 (bonded to the surface's Ti) and O (bonded to the surface's Si and Ti). Within the adsorbate 1 N–O bond opened.", "energy_from_the_same_zero_eV": {"r²SCAN+rVV10": -5.3, "rev-vdW-DF2": -5.14, "vdW-DF2": null, "optB88-vdW": -5.41}, "why_null": {"vdW-DF2": "The slab doesn't keep its form in that functional, where atoms of the clean one moved by up to 1.1 Å."}}, "log10_of_the_desorption_rate_per_s": {"about": "Only an estimate, which takes the binding energy for the barrier. Its prefactor of 1e16 per second is assumed, and could be off by two or three powers of ten. Each 0.1 eV of error in the energy is about another, and r²SCAN+rVV10 mostly binds too strongly, so the true rate is probably higher, and may lie outside the range. A reaction may come first.", "150 °C": {"r²SCAN+rVV10": -18, "range_over_the_functionals": [-19, -17]}, "300 °C": {"r²SCAN+rVV10": -9, "range_over_the_functionals": [-10, -8]}}, "in_r²SCAN+rVV10": {"geometry": {"about": "A bond here is a distance within 0.4 Å of the sum of two covalent radii, or 0.3 Å with H.", "binding": "Its O is bonded to 1 Ti of the surface; 2 of its N are each bonded to 1 Si and 1 Ti of the surface. Within the slab 1 Si–Si bond formed.", "bonds_to_the_surface": {"adsorbate O (which had bonds to 1 N) to surface Ti": {"ang": [1.92], "bond_index_ICOBI": [0.72]}, "adsorbate N (which had bonds to 1 N) to surface Ti": {"ang": [2.05], "bond_index_ICOBI": [0.67]}, "adsorbate N (which had bonds to 1 N and 1 O) to surface Ti": {"ang": [2.12], "bond_index_ICOBI": [0.4]}, "adsorbate N (which had bonds to 1 N) to surface Si": {"ang": [1.77], "bond_index_ICOBI": [0.81]}, "adsorbate N (which had bonds to 1 N and 1 O) to surface Si": {"ang": [1.78], "bond_index_ICOBI": [0.68]}}, "height_of_its_lowest_N_over_the_outermost_Si_and_Ti_ang": 1.04, "its_most_changed_bonds_free_and_adsorbed_ang": {"N–N": [[1.126, 1.416]], "N–O": [[1.179, 1.384]]}, "angles_free_and_adsorbed_deg": {"at its bonded N": [[180.0], [118.6]]}, "largest_move_in_the_slab_but_for_H_ang": {"Si": 0.59}, "shortest_distance_to_its_periodic_images_ang": 10.5}, "parts_of_the_energy_eV": {"straining_the_slab": 0.76, "straining_the_adsorbate": 5.04, "joining_the_two_in_those_shapes": -8.69}, "rVV10's_term_within_the_whole_eV": -0.24, "bader_charges_e": {"net_on_the_adsorbate's_atoms": -2.56, "at_its_closest_bonds_before_and_after": {"adsorbate O (which had bonds to 1 N)": [-0.36, -0.67], "surface Ti": [1.23, 1.48], "adsorbate N (which had bonds to 1 N)": [0.19, -1.23], "adsorbate N (which had bonds to 1 N and 1 O)": [0.17, -0.66]}}, "dipole_of_the_free_adsorbate_debye": 0.12, "work_function_clean_and_covered_eV": [3.84, 4.14], "d_band_centre_of_the_clean_site_from_the_fermi_level_eV": {"Ti": 0.96}, "vibrations": {"about": "Harmonic and unscaled. The slab is fixed but for atoms bonded to the adsorbate (unless 6.5 or more times as heavy as their partner), so some modes are partly the slab's. The zero-point change is with all of it fixed. The adsorbed list has only modes with over 12% of their kinetic energy on the adsorbate. Modes against the surface are rough, and those under 100 cm⁻¹ aren't listed.", "free_per_cm": [2343, 1338, 617, 616], "adsorbed_per_cm": [1024, 938, 728, 660, 564, 476, 427, 353, 323, 264, 198, 189, 181, 171, 167, 151], "change_of_zero_point_energy_on_adsorption_eV": 0.0}, "other_relaxed_structures": [{"binding": "Its O is bonded to 1 Ti of the surface; 1 of its N is bonded to 1 Si and 1 Ti of the surface; 1 of its N is bonded to 1 Si of the surface.", "closest_bonds": ["adsorbate O (which had bonds to 1 N) to surface Ti, 1.89 Å", "adsorbate N (which had bonds to 1 N) to surface Ti, 2.06 Å"], "energy_from_the_same_zero_eV": -2.81}], "structure": {"about": "In Å, from the slab's nearest atom, with z along the outward normal.", "cell_ang": [[12.547, 0.0, 0.0], [-1.763, 12.492, 0.0], [0.0, 0.0, 23.0]], "adsorbate": ["N 1.36 0.51 1.01", "N 1.31 1.93 0.98", "O 0.42 2.57 1.82"], "nearest_atoms_of_the_slab": ["Si 0.00 0.00 0.00", "Si 2.67 2.50 -0.02", "Ti -0.42 2.81 0.11", "Ti 2.94 -0.27 -0.04", "Si 1.23 -2.55 -0.10", "Si 1.37 5.04 -0.13", "Si -0.02 1.49 -2.12", "Si 2.56 1.03 -2.17", "Ti 1.77 3.60 -2.20", "Ti 0.80 -1.11 -2.19", "Si -1.25 5.29 -0.10", "Si -2.34 0.83 0.01", "Si 4.92 1.59 0.08"]}}, "as_the_other_functionals_relaxed_it": {"rev-vdW-DF2": {"lattice_longer_by_percent": 0.6, "bond_from_its_O_to_Ti_ang": 1.93}, "optB88-vdW": {"lattice_longer_by_percent": 1.0, "bond_from_its_O_to_Ti_ang": 1.93}}, "orbital_levels_from_the_vacuum_eV": {"about": "An empty level within 1.2 eV of the vacuum is left out.", "r²SCAN+rVV10": {"free_adsorbate": {"highest_filled": -8.64, "lowest_empty": -1.22}}}, "runs_below": "They are those on the slab with its adsorbate, and any that ran out of memory. The references' had like inputs, and are left out with their warnings. The first steps were stopped after six on purpose, which the DFT code can call a failure.", "run_times": ["relaxations with a learned potential, and not DFT (99 atoms): 24 s on one shared H100.", "search for poses with the learned potential PET-MAD-S 1.6.0 and D3 (99 atoms): 620 s on 16 vCPUs (AMD EPYC).", "r²SCAN+rVV10 first steps from several poses in the DFT code, 4 runs (99 atoms): 477 to 644 s each on 8 vCPUs (AMD EPYC, Intel Xeon).", "r²SCAN+rVV10 relaxation, 5 runs (99 atoms): 127 to 442 s each on 8 vCPUs (AMD EPYC, Intel Xeon).", "r²SCAN+rVV10 forces at displaced structures, for vibrations, in the DFT code (99 atoms): 3,730 s on 8 vCPUs (Intel Xeon).", "run in the DFT code that needed more memory, 2 runs: 449 to 457 s each on 8 vCPUs (AMD EPYC).", "r²SCAN+rVV10 single point (99 atoms): 283 s on 16 vCPUs (AMD EPYC).", "r²SCAN+rVV10 single point, 2 runs (99 atoms): 304 to 688 s each on 8 vCPUs (AMD EPYC, Intel Xeon).", "rev-vdW-DF2 relaxation, 2 runs (99 atoms): 217 to 314 s each on 8 vCPUs (Intel Xeon).", "rev-vdW-DF2 single point, 2 runs (99 atoms): 81 to 314 s each on 8 vCPUs (AMD EPYC, Intel Xeon).", "vdW-DF2 relaxation, 2 runs (99 atoms): 294 to 494 s each on 8 vCPUs (AMD EPYC).", "vdW-DF2 single point, 2 runs (99 atoms): 151 to 214 s each on 8 vCPUs (Intel Xeon).", "optB88-vdW relaxation, 2 runs (99 atoms): 176 to 522 s each on 8 vCPUs (AMD EPYC, Intel Xeon).", "optB88-vdW single point, 2 runs (99 atoms): 79 to 114 s each on 8 vCPUs (AMD EPYC)."]}